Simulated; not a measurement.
{"formula": "Cs3TlTe4", "space_group": "Immm", "property": "relaxed structure and formation energy", "method": {"name": "r²SCAN+rVV10", "program": "dft"}, "notes": ["A learned potential took the relaxation's first steps, and DFT finished it. No distortion of lower symmetry was looked for, except any that an order of spins or orbitals brings, so the crystal may be unstable against one.", "The values with spin–orbit coupling rest on a further run, with no atom moved. All the others leave it out.", "The hull is built from a list of measured and predicted phases of these elements, in the same method. Most of those were relaxed by a learned potential and then loosely by DFT, which in a few left the potential's cell as it was.", "Without spin–orbit coupling, which lowers free atoms of Tl, Pb, Bi and Po, the cohesive energy is too high.", "A label such as Cs1 counts that element's sites, in the structure's order.", "The formation energy is relative to bcc Cs, hcp Tl and trigonal Te.", "Our list of phases has no other structure of this formula, so none was compared."], "caution": "Some of these results are doubtful; see the notes after them.", "structure": {"cell": {"a": 5.594, "b": 6.98, "c": 20.513}, "sites": [["Cs", "2a", 0, 0, 0], ["Cs", "4j", 0.5, 0, 0.2983], ["Tl", "2c", 0.5, 0.5, 0], ["Te", "8l", 0, 0.3004, 0.3786]], "relaxed_in": "r²SCAN+rVV10", "before_relaxation": {"source": "a calculated one from the Alexandria database", "space_group": "Immm", "cell": {"a": 5.824, "b": 7.036, "c": 20.708}, "sites": [["Cs", "2a", 0, 0, 0], ["Cs", "4j", 0.5, 0, 0.3004], ["Tl", "2c", 0.5, 0.5, 0], ["Te", "8l", 0, 0.2998, 0.3779]]}}, "values": {"formation_energy_eV_per_atom": -0.814, "energy_above_hull_meV_per_atom": 91, "cohesive_energy_eV_per_atom": 2.65, "band_gap_eV": 0.33, "gap_is_direct": false, "least_direct_gap_eV": 0.54, "density_g_per_cm3": 4.62, "volume_Å3_per_atom": 50.06, "magnetic_order": "none", "formation_energy_with_spin_orbit_eV_per_atom": -0.804, "band_gap_with_spin_orbit_eV": 0.27, "least_direct_gap_with_spin_orbit_eV": 0.39, "dimensions_of_bonding": 3, "is_polar": false, "nearest_neighbours_Å": {"Te–Te": 2.79, "Tl–Te": 3.26, "Cs–Te": 3.86}, "neighbours": {"Cs1": "8 Te at 4.00 Å", "Cs2": "6 Te (4 at 3.86 and 2 at 3.89 Å)", "Tl": "4 Te at 3.26 Å [TlTe₄ square, angles 80 to 100°]", "Te": "1 Te at 2.79 Å, 1 Tl at 3.26 Å (Te–Te–Tl 130°) and 5 Cs (2 at 3.86, 1 at 3.89 and 2 at 4.00 Å)"}, "lowest_mixture_of_other_formulas": [{"formula": "Cs2Te2", "space_group": "Pbam", "share_of_atoms": 0.55, "formation_energy_eV_per_atom": -1.103, "structure_is_from": "the Materials Project"}, {"formula": "Cs2Te3", "space_group": "Cmc2_1", "share_of_atoms": 0.25, "formation_energy_eV_per_atom": -0.924, "structure_is_from": "the Materials Project"}, {"formula": "Tl5Te3", "space_group": "I4/mcm", "share_of_atoms": 0.2, "formation_energy_eV_per_atom": -0.338, "structure_is_from": "the Materials Project"}], "energy_above_that_mixture_meV_per_atom": 91}, "notes_on_the_results": {"notes": ["With a gap as narrow as this crystal's, r²SCAN+rVV10 can put the wrong valley lowest, as it does in Ge.", "The relaxed crystal is itself among the listed phases, one from Alexandria.", "No moments survive from a start with parallel spins.", "The band gap is indirect, from a point near k = (0.47, 0.42, 0.75) to the zone-boundary point k = (0, 0.5, 0.5). The least direct gap lies at a point near k = (0.17, 0.5, 0.5). Here k is in the reciprocal axes of the conventional cell.", "Spin–orbit coupling changes the gap by at most a third, and on average narrows the direct gaps by under a third of the least one, so the bands are taken not to be inverted by it.", "In r²SCAN+rVV10, a gap as narrow as this crystal's is often half the real one, or less."], "on_the_method": {"known_error": "On compounds with a large volume per atom in our tests, it missed measured formation enthalpies by 0.06 eV per atom and volumes by 1.7% on average. Its competing phases and elements may have used any of our builds. Put on one zero, their energies agreed within 0.13 meV per atom in nine of ten, but about one magnetic run in fifty ended in another state."}}, "run_times": {"relaxation_and_ground_state": ["The learned potential PET-MAD, first guess at the structure, which DFT may not use (8 atoms): 7 s on 4 vCPUs (AMD EPYC).", "r²SCAN+rVV10 single point, 4 runs (8 atoms): from 11 s (36 k-points) to 18 s (36 k-points, spin-polarised, light settings) on 4 vCPUs (Intel Xeon), summing to 54 s.", "r²SCAN+rVV10 relaxation, 2 runs (8 atoms): 9 s (48 k-points, 7 steps) and 18 s (144 k-points, 5 steps) on 16 vCPUs (Intel Xeon).", "r²SCAN+rVV10 single point with band energies (8 atoms, 64 k-points, bands at 61 k-points): 15 s on 16 vCPUs (Intel Xeon).", "r²SCAN+rVV10 single point with band energies (8 atoms, 64 k-points, bands at 29 k-points): 21 s on 4 vCPUs (Intel Xeon).", "r²SCAN+rVV10+SOC single point with band energies, 2 runs (8 atoms, 36 k-points): 19 s (bands at 12 k-points) and 25 s (with a search for the band edges over many further k-points) on 16 vCPUs (Intel Xeon).", "Together these used 28 vCPU-minutes."]}}